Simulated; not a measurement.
{"formula": "Rh6ZnIn5", "space_group": "Cmmm", "property": "Bader charges", "method": {"name": "r²SCAN, with Bader's analysis of the density", "program": "our DFT code", "known_error": "In our tests on over 100 crystals, our DFT code's and VASP's mean charges of an element differed by 0.01 e in the median, and by about 0.3 e at most, in perchlorates, where our DFT code's match a calculation with all the electrons."}, "notes": ["A Bader charge is not an oxidation state: in a salt it's usually smaller, and in an alloy it also counts how the atoms share the space.", "Our own script averages the atoms' charges, and gives any maximum of the density on a bond between two like atoms of a non-metal or metalloid to those atoms.", "Electrons between the atoms, as in an electride, count as an atom's unless the density has a maximum there."], "values": {"mean_charges_e": {"Rh": -0.66, "Zn": 0.47, "In": 0.7}, "mean_basin_volumes_Å3": {"Rh": 17.7, "Zn": 11.7, "In": 14.6}}, "structure": {"cell": {"a": 4.483, "b": 13.445, "c": 6.343}, "sites": [["Rh", "4k", 0, 0, 0.2459], ["Rh", "8n", 0, 0.3354, 0.2463], ["Zn", "2b", 0.5, 0, 0], ["In", "2c", 0.5, 0, 0.5], ["In", "4i", 0, 0.1644, 0], ["In", "4j", 0, 0.1673, 0.5]], "relaxed_in": "r²SCAN", "starting_structure": "a calculated one from the Alexandria database"}, "ground_state": {"method": "r²SCAN", "program": "our DFT code", "energy_above_hull_meV_per_atom": 0, "magnetic_order": "none"}, "run_times": {"this_property": ["Our DFT code, r²SCAN single point with Bader charges (12 atoms, 480 k-points): 14 s on 16 vCPUs (AMD EPYC)."]}}